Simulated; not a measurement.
{"formula": "Ba2B2O5", "space_group": "P2_1/c", "property": "Bader charges", "method": {"name": "r²SCAN, with Bader's analysis of the density", "program": "our DFT code", "known_error": "In our tests on over 100 crystals, our DFT code's and VASP's mean charges of an element differed by 0.01 e in the median, and by about 0.3 e at most, in perchlorates, where our DFT code's match a calculation with all the electrons."}, "notes": ["Sites are numbered by element in the order of the structure's list, and are given only where an element's atoms differ by 0.05 e or more.", "A Bader charge is not an oxidation state: in a salt it's usually smaller, and in an alloy it also counts how the atoms share the space.", "Our own script averages the atoms' charges, and gives any maximum of the density on a bond between two like atoms of a non-metal or metalloid to those atoms.", "The remaining notes are on the crystal's structure and ground state.", "The gap in r²SCAN is typically 20 to 30% too narrow, by our tests."], "values": {"mean_charges_e": {"Ba": 1.64, "B": 2.4, "O": -1.61}, "charges_of_unlike_sites_e": {"O1": -1.61, "O2": -1.6, "O3": -1.6, "O4": -1.66, "O5": -1.6}, "mean_basin_volumes_Å3": {"Ba": 26.0, "B": 1.8, "O": 17.8}}, "structure": {"cell": {"a": 10.67, "b": 4.251, "c": 13.24, "beta": 105.13}, "sites": [["Ba", "4e", 0.078, 0.224, 0.4101], ["Ba", "4e", 0.4011, 0.7456, 0.8616], ["B", "4e", 0.2035, 0.1775, 0.185], ["B", "4e", 0.3232, 0.6628, 0.5706], ["O", "4e", 0.0864, 0.216, 0.1154], ["O", "4e", 0.2235, 0.7201, 0.4854], ["O", "4e", 0.2328, 0.2287, 0.7868], ["O", "4e", 0.3086, 0.0178, 0.1578], ["O", "4e", 0.4474, 0.7447, 0.0778]], "relaxed_in": "r²SCAN", "starting_structure": "a calculated one from the Materials Project"}, "ground_state": {"method": "r²SCAN", "program": "our DFT code", "energy_above_hull_meV_per_atom": 11, "magnetic_order": "none"}, "notes_on_the_results": {"notes": ["The remaining notes are on the crystal's structure and ground state.", "Another structure of this formula, one from the Materials Project in space group P2_1/c too but with its atoms arranged differently, lies 7 meV per atom below the crystal."]}, "run_times": {"this_property": ["Our DFT code, r²SCAN single point with Bader charges (36 atoms, 72 k-points): 32 s on 16 vCPUs (AMD EPYC)."]}}